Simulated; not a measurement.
{"formula": "CaLa5In4", "space_group": "P4/mmm", "property": "electric field gradients and quadrupole couplings", "method": {"name": "r²SCAN", "program": "dft", "known_error": "In our tests on 74 crystals, none a known magnet or with a U, 83 quadrupole couplings lay typically 10% from the measured ones, but small ones can be far off, and in four salts with nearly degenerate d orbitals Fe's Mössbauer splittings were mostly 1.6 to 3 times too large."}, "notes": ["Spin–orbit coupling is left out, which can move the gradients at and beside In. In our tests it moved some heavy elements' by next to nothing, and Bi's in Bi₂Se₃ by over half.", "The gradients are those of the magnetic state, whose order, uneven filling of the orbitals or slight distortion can give a site a gradient or an asymmetry that the structure's symmetry forbids. An NQR line leaves out the hyperfine field of that order, which would split it.", "The remaining notes are on the crystal's structure and ground state.", "r²SCAN can give a metal moments that are too large, or that the real one lacks, and can choose the wrong order."], "caution": "Some of these results are doubtful; see the notes after them.", "structure": {"cell": {"a": 3.992, "c": 20.632}, "sites": [["Ca", "1a", 0, 0, 0], ["La", "1d", 0.5, 0.5, 0.5], ["La", "2h", 0.5, 0.5, 0.123], ["La", "2h", 0.5, 0.5, 0.3106], ["In", "2g", 0, 0, 0.2131], ["In", "2g", 0, 0, 0.4054]], "relaxed_in": "r²SCAN", "starting_structure": "a calculated one from the Alexandria database"}, "values": {"sites": null}, "ground_state": {"method": "r²SCAN", "program": "dft", "energy_above_hull_meV_per_atom": 94, "magnetic_order": "antiferromagnetic"}, "notes_on_the_results": {"notes": ["The gradients are for atoms at rest. Vzz is the tensor's principal value of largest size, in 10²¹ V/m², and η its asymmetry. C_Q is the size of eQVzz/h, for ¹¹⁵In, which has spin 9/2 and Q = +772 mb (Stone, IAEA, INDC(NDS)-0833, 2021). A site's number counts its element's sites in the structure's order. None is given as a value, since a gradient at In didn't settle.", "At In1, Vzz = −4.35 along c and η = 0, so ¹¹⁵In has C_Q = 81.1 MHz and its highest NQR line at 13.5 MHz.", "The gradient at In2 didn't settle, since its Vzz of about +0.25 changes by 0.06 on a coarser mesh of k-points.", "By Löwdin's projections, In1's p orbital along the axis of Vzz holds 0.81 electrons, and the two across it 0.69 each on average. These counts move charge from anions to cations, so they compare only between sites with like neighbours, and to about 0.03 electron. In our tests an imbalance of under 0.2 electron followed the gradient poorly.", "Vzz at other sites: Ca +2.00, La1 +0.16, La2 +0.05, La3 +0.07.", "At another element's site that isn't called unsure, a coarser mesh of k-points may change the gradient by up to a quarter, or by 0.04 × 10²¹ V/m² where it is small."]}, "run_times": {"this_property": ["r²SCAN single point with electric field gradients, 2 runs (10 atoms, spin-polarised): 80 s (576 k-points) and 2.9 min (1,350 k-points) on 16 vCPUs (AMD EPYC).", "r²SCAN single point (10 atoms, 324 k-points, spin-polarised): 80 s on 16 vCPUs (AMD EPYC).", "Together these used 89 vCPU-minutes."]}}